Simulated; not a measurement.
{"formula": "CuC2S2O6F6", "space_group": "P-1", "property": "relaxed structure and formation energy", "method": {"name": "r²SCAN+rVV10", "program": "dft", "known_error": "On layered crystals in our tests, it missed measured formation enthalpies by 0.08 eV per atom and volumes by 1.9% on average; but in 131 F-rich crystals, r²SCAN+rVV10, mostly without a U, made every volume smaller than the measured one, by 6% on average. Its competing phases and elements may have used any of our builds. Put on one zero, their energies agreed within 0.13 meV per atom in nine of ten, but about one magnetic run in fifty ended in another state."}, "notes": ["The hull is built from a list of measured and predicted phases of these elements, in the same method. Most of those were relaxed by a learned potential and then loosely by DFT, which in a few left the potential's cell as it was.", "In our tests the cohesive energies of 22 transition metals missed by 0.4 eV per atom on average, and a compound carries its elements' errors in proportion.", "A label such as O1 counts that element's sites, in the structure's order.", "Our list of phases has no other structure of this formula, so none was compared.", "r²SCAN binds monovalent Cu in oxides too weakly against divalent Cu and the metal, by about 0.1 eV for each Cu atom in our test against measurement. So it makes Cu₂O unstable against CuO and Cu, though the real one is stable.", "Its gap is called direct or indirect in the zone of the magnetic cell, which is twice as large as the crystal's primitive cell and folds its bands.", "Without a U, the gap in r²SCAN+rVV10 of a compound with moments on an open d shell can be several times too narrow.", "r²SCAN+rVV10 can choose the wrong magnetic order, or give one to a crystal that really has none."], "values": {"formation_energy_eV_per_atom": -1.465, "energy_above_hull_meV_per_atom": 128, "cohesive_energy_eV_per_atom": 4.3, "band_gap_eV": 1.21, "gap_is_direct": false, "least_direct_gap_eV": 1.24, "density_g_per_cm3": 2.89, "volume_Å3_per_atom": 12.22, "magnetic_order": "antiferromagnetic", "kind_of_order_is_decided_in_this_method": true, "net_moment_μB_per_formula_unit": 0.0, "dimensions_of_bonding": 2, "is_polar": false, "nearest_neighbours_Å": {"C–F": 1.33, "S–O": 1.44, "Cu–O": 1.96}, "neighbours": {"Cu": "6 O (2 at 1.96, 2 at 1.97 and 2 at 2.30 Å) [CuO₆ octahedron, uneven bonds, angles 86 to 94°]", "C": "3 F at 1.33 Å and 1 S at 1.85 Å", "S": "3 O (1 at 1.44 and 2 at 1.47 Å) and 1 C at 1.85 Å", "O1 and O2": "1 S at 1.47 Å and 1 Cu at 1.96 to 1.97 Å (S–O–Cu 130 to 133°)", "O3": "1 S at 1.44 Å and 1 Cu at 2.30 Å (S–O–Cu 130°)", "F1, F2 and F3": "1 C at 1.33 Å"}, "lowest_mixture_of_other_formulas": [{"formula": "SOF2", "space_group": "P2_1/c", "share_of_atoms": 0.471, "formation_energy_eV_per_atom": -1.651, "structure_is_from": "the Materials Project"}, {"formula": "CO2", "space_group": "Pa-3", "share_of_atoms": 0.353, "formation_energy_eV_per_atom": -1.384, "structure_is_from": "the Materials Project"}, {"formula": "CuF2", "space_group": "P2_1/c", "share_of_atoms": 0.176, "formation_energy_eV_per_atom": -1.855, "structure_is_from": "the Materials Project"}], "energy_above_that_mixture_meV_per_atom": 128}, "measured": ["Measured at an unlisted temperature: a = 4.822 Å, b = 4.990 Å, c = 10.719 Å, α = 88.39°, β = 77.59° and γ = 61.91° (Dinnebier et al., Acta Crystallographica B, 2006; COD 2100507). The relaxed volume is 6.2% smaller. In the measured cell, the relaxed fractional coordinates put every atom within 0.27 Å of its measured place.", "Measured: volume 13.02 Å³/atom (diffraction)."], "structure": {"cell": {"a": 4.723, "b": 4.868, "c": 10.525, "alpha": 87.84, "beta": 77.39, "gamma": 61.93}, "sites": [["Cu", "1a", 0, 0, 0], ["C", "2i", 0.4438, 0.7936, 0.336], ["S", "2i", 0.4492, 0.2722, 0.8437], ["O", "2i", 0.1393, 0.2574, 0.8815], ["O", "2i", 0.2747, 0.994, 0.1171], ["O", "2i", 0.4189, 0.5745, 0.869], ["F", "2i", 0.1607, 0.7896, 0.3825], ["F", "2i", 0.3194, 0.4334, 0.6162], ["F", "2i", 0.4133, 0.0675, 0.3706]], "relaxed_in": "r²SCAN+rVV10", "before_relaxation": {"source": "a measured one from the Crystallography Open Database", "space_group": "P-1", "cell": {"a": 4.822, "b": 4.99, "c": 10.719, "alpha": 88.39, "beta": 77.59, "gamma": 61.91}, "sites": [["Cu", "1a", 0, 0, 0], ["C", "2i", 0.4493, 0.7773, 0.3293], ["S", "2i", 0.4508, 0.2578, 0.8423], ["O", "2i", 0.1568, 0.2326, 0.888], ["O", "2i", 0.2848, 0.9861, 0.1113], ["O", "2i", 0.3989, 0.5526, 0.8903], ["F", "2i", 0.1681, 0.7774, 0.3723], ["F", "2i", 0.3198, 0.4556, 0.6272], ["F", "2i", 0.4252, 0.0389, 0.3707]]}}, "notes_on_the_results": {"notes": ["DFT reaches this structure both by itself and after a learned potential has taken the relaxation's first steps. No distortion of lower symmetry was looked for, except any that an order of spins or orbitals brings, so the crystal may be unstable against one.", "Its volume ends 6% smaller than in the measured structure from which it began. The calculation leaves out thermal and zero-point expansion.", "Through its 6 O, Cu shares corners with 6 S. Through its 3 F, C shares no corner. Through its 3 O, S shares corners with 3 Cu.", "The strongest bonds, judged by their lengths, form layers, and the shortest contact between those is F–F at 2.90 Å.", "The formation energy is relative to fcc Cu, graphite, orthorhombic S₈, O₂ molecules and F₂ molecules."]}, "run_times": {"relaxation_and_ground_state": ["r²SCAN+rVV10 single point, 16 runs: from 6 s (17 atoms, 96 k-points, light settings) to 17 s (17 atoms, 256 k-points, spin-polarised) on 16 vCPUs (AMD EPYC), summing to 2.8 min.", "r²SCAN+rVV10 relaxation, 5 runs (spin-polarised): from 17 s (17 atoms, 40 k-points, 7 steps) to 46 s (17 atoms, 96 k-points, 11 steps) on 16 vCPUs (AMD EPYC), summing to 2.2 min.", "r²SCAN+rVV10 single point with band energies, 3 runs (34 atoms, 96 k-points, spin-polarised): from 27 s (bands at 15 k-points) to 43 s (bands at 60 k-points) on 16 vCPUs (AMD EPYC), summing to 1.7 min.", "Together these used 1.8 vCPU-hours."]}}